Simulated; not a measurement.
{"formula": "Mg2HfVO6", "space_group": "P1", "property": "band gap", "method": {"name": "HSE06, without phonons or spin–orbit coupling, but for the values that name the coupling", "program": "dft", "known_error": "In our tests on seven magnetic oxides of Ti or V, HSE06's gap was 0.9 to 2.2 eV wider than the measured one."}, "notes": ["The least direct gap is taken within one spin.", "HSE06's band edges were sought on its k-mesh, at points where the ground state's bands lie at or near their edges, and where its own levels pointed to a narrower gap. So a place that symmetry doesn't fix is usually taken from those bands, and is only rough.", "Excitations within a partly filled d shell can absorb light far below this gap.", "That is with the moments along c, and is only an estimate, since a magnet's band edges may be other states in the two methods.", "Coordinates of k are in the reciprocal axes of the conventional cell.", "The remaining notes are on the crystal's structure and ground state.", "r²SCAN+U can choose the wrong magnetic order, or give one to a crystal that really has none.", "A U can give moments to a compound with one d electron that really has none, as it does the metal SrVO₃, and VO₂, whose ions really pair."], "caution": "The crystal's structure or ground state is in some doubt; see the notes after the results.", "structure": {"cell": {"a": 5.127, "b": 5.143, "c": 5.49, "alpha": 62.16, "beta": 62.52, "gamma": 60.53}, "sites": [["Mg", "1a", 0, 0, 0], ["Mg", "1a", 0.4958, 0.5109, 0.498], ["Hf", "1a", 0.7915, 0.789, 0.6364], ["V", "1a", 0.2925, 0.3032, 0.1247], ["O", "1a", 0.0861, 0.4031, 0.833], ["O", "1a", 0.176, 0.9311, 0.3206], ["O", "1a", 0.3931, 0.6885, 0.8268], ["O", "1a", 0.5478, 0.2038, 0.3158], ["O", "1a", 0.6733, 0.0951, 0.8295], ["O", "1a", 0.9113, 0.5807, 0.3161]], "relaxed_in": "r²SCAN+U (U = 1 eV on V)", "starting_structure": "a calculated one from the Alexandria database"}, "values": {"band_gap_eV": 2.91, "gap_type": "indirect", "valence_top_at": "zone-boundary point k = (0.5, 0.5, 0)", "conduction_bottom_at": "near k = (0.35, 0.43, 0.3)", "least_direct_gap_eV": 2.95, "least_direct_gap_at": "near k = (0.45, 0.3, 0)", "band_gap_with_spin_orbit_eV": 2.91, "sizes_of_the_largest_moments_within_atomic_spheres_μB": {"V": 0.76}}, "ground_state": {"method": "r²SCAN+U", "program": "dft", "energy_above_hull_meV_per_atom": 66, "band_gap_eV": 1.25, "band_gap_with_spin_orbit_eV": 1.25, "magnetic_order": "ferromagnetic", "kind_of_order_is_decided_in_this_method": false}, "notes_on_the_results": {"notes": ["Both edges belong to the majority spin.", "Spin–orbit coupling doesn't change the gap in r²SCAN+U on this structure, and so is taken not to change HSE06's.", "The remaining notes are on the crystal's structure and ground state.", "The magnetic order is undecided, since the lowest states are too close to rank with confidence.", "The gap depends on the order: in r²SCAN+U and on the same k-points, another state, with opposed spins and no net moment, has a gap that is 0.13 eV wider."]}, "run_times": {"this_property": ["HSE06 single point with band energies (10 atoms, 4×4×4 k-mesh, bands at 4 k-points, spin-polarised): 46 s on 16 vCPUs (AMD EPYC)."]}}